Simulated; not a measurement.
{"material": "amorphous Al₇₆Hf₁₈La₆ oxide", "family": "amorphous high-κ oxides", "design": {"base": "Al", "second": "Hf", "second_percent": 18, "third": "La", "third_percent": 6, "fourth": null, "fourth_percent": 0, "nitrogen": 0}, "nominal_atomic_percent": {"Al": 29.34, "Hf": 6.95, "La": 2.32, "O": 61.39}, "method": "One cell of this glass, which learned potentials quenched from the melt and DFT then relaxed. One cell's values scatter about the glass's. Springs kept the hot anions from pairing. So fast a quench leaves more disorder than a real glass has, and the composition may really crystallise or unmix. VASP then calculated the cells in r²SCAN+rVV10 at one k-point, without spin. A cell counts as relaxed if no force is over 0.15 eV/Å. A learned potential proposes how the ions follow a strain or a field, and directions in which it slides are pinned. That can leave one cell's modulus a fifth too high. The moduli are Voigt's averages, an upper bound. Neighbours are counted within 1.32 times the cation's usual distance to its three nearest anions, and their means are over the cations. The mean bond length averages each kind of bond's median. The formation energy is from the elements' crystals and molecules, whose runs had their own cutoff and k-meshes, with no correction. The electrons' responses are plain r²SCAN's. The spectrum is of independent electrons on a finer mesh, with the empty bands raised by HSE06's shift. Tauc's line is fitted where α is 30,000 to 200,000 per cm, and no gap is given where it ends well below the cells' lowest transitions. The index is at 633 nm, from ε∞ in a finite field, with that spectrum's dispersion.", "check_against_measurements": {"summary": "Against measurements on dense films and bulk glasses of oxides and oxynitrides, this method's mean error, and its root-mean-square error in a change, were: density 1% low and 5% (45 cases); Young's modulus 18% low and 21% (29 cases); index 1% high and 3% (34 cases); dielectric constant κ 3% low and 37% (76 cases); Tauc gap 13% low and 23% (31 cases, and 1 with no value). Over amorphous materials of all sorts, they were 1% high and 2% for 50 bond lengths, and 1% high and 13% for 53 coordination numbers. No formation energy or thermal conductivity was compared.", "properties": {"density": {"bar": "met", "least_change_taken_as_resolved": "12%"}, "Young's modulus": {"bar": "missed, with an error in a change of 21% (23% among films), against a bar of 11% and 64% for predicting no change", "least_change_taken_as_resolved": "26%"}, "refractive index": {"bar": "missed, with an error in a change of 4.1% among films, against a bar of 3.5% and 19% for predicting no change", "least_change_taken_as_resolved": "7%"}, "dielectric constant κ": {"bar": "missed, with an error in a change of 37% (45% among films), against a bar of 15% and 90% for predicting no change", "least_change_taken_as_resolved": "57%"}, "Tauc gap": {"bar": "missed, with an error in a change of 23%, against a bar of 9% and 39% for predicting no change", "least_change_taken_as_resolved": "26%"}, "mean bond length": {"bar": "missed, with an error in a change of 2.7% among films, against a bar of 2% and 22% for predicting no change", "least_change_taken_as_resolved": "4%"}, "mean coordination number": {"bar": "missed, with an error in a change of 13% (15% among films), against a bar of 10% and 69% for predicting no change", "least_change_taken_as_resolved": "17%"}}}, "atoms_in_the_cell": {"Al": 30, "Hf": 7, "La": 2, "O": 62}, "density_g_per_cm3": 4.774, "youngs_modulus_gpa": 126.548, "mean_coordination": 4.974, "mean_bond_length_angstrom": 1.933, "formation_energy_ev_per_atom": -3.355, "static_dielectric_constant": 12.584, "refractive_index": 1.789, "tauc_gap_ev": 6.007, "bulk_modulus_gpa": 108.064, "shear_modulus_gpa": 48.492, "electronic_dielectric_constant": 3.139, "hse06_gap_between_levels_at_gamma_ev": 5.439, "failures": [], "structure_from_the_learned_potential": {"cubic_cell_side_angstrom": 10.526, "positions_angstrom": {"Al": [[0.568, 3.409, 9.714], [7.314, 6.039, 2.32], [3.855, 0.028, 3.61], [5.927, 9.113, 5.942], [5.666, 4.162, 5.039], [2.043, 8.324, 8.66], [2.981, 4.857, 0.967], [1.829, 5.467, 7.876], [7.457, 8.492, 10.479], [6.71, 6.156, 7.026], [4.752, 2.898, 2.549], [2.258, 2.988, 3.504], [9.02, 1.521, 0.769], [6.233, 0.865, 0.916], [2.498, 5.465, 5.254], [4.784, 6.858, 4.604], [3.029, 10.254, 6.901], [7.752, 2.718, 3.338], [10.474, 8.988, 0.426], [1.27, 0.604, 5.108], [9.562, 7.943, 3.407], [4.459, 6.545, 9.478], [0.938, 7.955, 6.106], [0.022, 1.036, 7.687], [4.05, 3.061, 7.189], [9.343, 5.06, 7.726], [1.169, 0.729, 1.918], [0.059, 3.5, 5.001], [5.055, 9.64, 8.8], [7.671, 0.46, 8.743]], "Hf": [[5.999, 8.664, 2.478], [8.758, 10.483, 4.926], [9.042, 8.572, 7.781], [3.109, 1.782, 9.442], [1.999, 7.716, 2.693], [3.465, 9.64, 0.59], [7.744, 2.812, 6.57]], "La": [[10.2, 4.707, 2.041], [6.44, 3.971, 10.025]], "O": [[10.265, 0.215, 0.915], [5.427, 2.451, 1.05], [2.31, 9.905, 2.538], [7.029, 4.841, 5.885], [1.185, 0.156, 6.803], [3.406, 4.001, 2.448], [1.28, 6.201, 6.363], [4.297, 5.179, 4.99], [2.777, 6.614, 8.838], [0.319, 4.894, 8.717], [2.447, 0.887, 0.611], [8.1, 3.966, 8.314], [9.362, 0.013, 8.519], [3.043, 7.055, 4.325], [1.803, 6.027, 1.613], [7.566, 9.533, 6.366], [2.17, 3.697, 10.375], [5.425, 2.911, 6.166], [5.792, 5.955, 8.493], [7.567, 1.636, 4.763], [9.463, 1.555, 6.391], [4.698, 8.26, 9.859], [1.055, 2.399, 2.38], [8.133, 9.04, 3.592], [8.85, 6.373, 3.114], [4.922, 10.501, 2.094], [4.936, 0.405, 10.049], [0.003, 0.207, 3.957], [7.853, 1.543, 2.085], [5.197, 9.283, 4.316], [1.653, 8.659, 10.505], [4.473, 5.419, 0.275], [6.9, 1.524, 7.699], [7.72, 4.536, 1.552], [8.399, 6.609, 7.527], [6.996, 9.747, 1.059], [1.406, 2.335, 5.034], [2.467, 8.51, 6.865], [6.132, 3.53, 3.481], [9.307, 3.441, 3.762], [6.012, 6.727, 3.354], [2.89, 10.432, 5.065], [5.777, 7.336, 6.04], [9.8, 3.04, 0.288], [3.734, 1.838, 3.538], [9.691, 4.148, 6.311], [0.011, 8.184, 1.955], [4.845, 9.812, 7.081], [0.376, 7.943, 8.09], [7.603, 1.352, 10.224], [4.437, 3.192, 8.922], [0.624, 7.733, 4.272], [4.011, 8.123, 1.938], [3.323, 1.484, 7.439], [1.383, 4.546, 4.171], [0.984, 2.001, 8.791], [6.938, 7.257, 1.07], [3.032, 9.928, 8.88], [2.81, 4.341, 6.903], [6.949, 9.311, 8.919], [9.128, 8.346, 10.016], [9.903, 8.936, 6.002]]}}, "structure_relaxed_by_dft": {"cubic_cell_side_angstrom": 10.5, "positions_angstrom": {"Al": [[0.559, 3.4, 9.695], [7.303, 5.984, 2.372], [3.851, 0.004, 3.599], [5.922, 9.111, 5.928], [5.622, 4.165, 5.033], [2.04, 8.303, 8.638], [2.982, 4.846, 0.967], [1.821, 5.446, 7.869], [7.425, 8.411, 10.421], [6.696, 6.137, 7.001], [4.715, 2.87, 2.538], [2.249, 2.974, 3.513], [8.994, 1.515, 0.773], [6.236, 0.848, 0.931], [2.483, 5.472, 5.249], [4.766, 6.89, 4.609], [3.027, 10.225, 6.884], [7.718, 2.858, 3.2], [10.437, 8.959, 0.417], [1.266, 0.579, 5.094], [9.547, 7.939, 3.425], [4.454, 6.524, 9.458], [0.939, 7.951, 6.094], [0.021, 1.034, 7.652], [4.032, 3.047, 7.183], [9.314, 5.065, 7.711], [1.14, 0.717, 1.953], [0.059, 3.466, 5.014], [5.045, 9.617, 8.775], [7.648, 0.462, 8.712]], "Hf": [[6.021, 8.624, 2.471], [8.715, 0.029, 4.85], [9.007, 8.575, 7.724], [3.095, 1.772, 9.435], [1.998, 7.71, 2.677], [3.464, 9.618, 0.592], [7.721, 2.82, 6.514]], "La": [[10.238, 4.701, 2.078], [6.415, 3.943, 10.004]], "O": [[10.234, 0.211, 0.907], [5.397, 2.427, 1.041], [2.32, 9.88, 2.532], [7.012, 4.841, 5.841], [1.184, 0.136, 6.789], [3.38, 3.986, 2.449], [1.272, 6.196, 6.363], [4.28, 5.212, 5.027], [2.769, 6.595, 8.831], [0.309, 4.889, 8.709], [2.426, 0.879, 0.622], [8.059, 3.981, 8.292], [9.337, 0.021, 8.484], [3.028, 7.053, 4.31], [1.8, 6.01, 1.597], [7.554, 9.575, 6.31], [2.166, 3.693, 10.349], [5.409, 2.917, 6.168], [5.777, 5.926, 8.467], [7.558, 1.714, 4.692], [9.462, 1.555, 6.33], [4.712, 8.233, 9.838], [1.054, 2.403, 2.372], [8.092, 9.029, 3.555], [8.845, 6.365, 3.117], [4.948, 10.466, 2.105], [4.927, 0.4, 10.028], [0.025, 0.21, 3.895], [7.815, 1.511, 2.088], [5.173, 9.222, 4.307], [1.646, 8.635, 10.478], [4.48, 5.402, 0.285], [6.901, 1.53, 7.661], [7.684, 4.389, 1.751], [8.37, 6.607, 7.506], [6.967, 9.678, 1.01], [1.413, 2.309, 5.028], [2.492, 8.476, 6.849], [6.044, 3.511, 3.492], [9.313, 3.428, 3.757], [6.001, 6.703, 3.365], [2.886, 10.389, 5.052], [5.781, 7.34, 6.043], [9.767, 3.046, 0.304], [3.704, 1.807, 3.521], [9.66, 4.138, 6.306], [0.011, 8.174, 1.959], [4.843, 9.816, 7.064], [0.373, 7.967, 8.045], [7.582, 1.348, 10.196], [4.443, 3.174, 8.912], [0.638, 7.712, 4.264], [4.002, 8.095, 1.935], [3.304, 1.475, 7.43], [1.377, 4.53, 4.179], [0.968, 1.994, 8.77], [6.961, 7.168, 1.069], [3.031, 9.896, 8.865], [2.796, 4.322, 6.903], [6.94, 9.275, 8.866], [9.103, 8.304, 9.972], [9.869, 8.93, 5.94]]}}, "run_times": ["melt and quench on the learned potential PET-MAD-S 1.6 (with VASP's single points, to correct its pressure), 6 runs (101 atoms): 6,147 to 8,657 s each on 4 vCPUs (AMD EPYC).", "r²SCAN+rVV10 relaxation in VASP, 6 runs (101 atoms): 241 to 598 s each on 16 vCPUs (AMD EPYC).", "r²SCAN response to a field in VASP, 4 runs (101 atoms): 1,224 to 1,772 s each on 16 vCPUs (AMD EPYC).", "r²SCAN+rVV10 force constants in VASP, 4 runs (101 atoms): 571 to 893 s each on 16 vCPUs (AMD EPYC).", "r²SCAN+rVV10 elastic constants in VASP, 6 runs (101 atoms): 935 to 1,313 s each on 16 vCPUs (AMD EPYC).", "HSE06 levels in VASP, 4 runs (101 atoms): 147 to 249 s each on 16 vCPUs (AMD EPYC, Intel Xeon).", "r²SCAN optical spectrum in VASP, 4 runs (101 atoms): 574 to 758 s each on 16 vCPUs (AMD EPYC)."]}